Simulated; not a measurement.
{"material": "amorphous Si₂₈Ge₂₀Sb₁₈Se₃₄", "family": "selector and phase-change alloys", "design": {"base": "Se", "second": "Sb", "second_percent": 18, "third": "Ge", "third_percent": 20, "fourth": "Si", "fourth_percent": 28}, "nominal_atomic_percent": {"Ge": 20.0, "Sb": 18.0, "Se": 34.0, "Si": 28.0}, "method": "One cell of this glass, which learned potentials quenched from the melt and DFT then relaxed. One cell's values scatter about the glass's. The melts were cooled under a load, which was chosen to bring six trial glasses near their measured densities. So fast a quench leaves more disorder than a real glass has, and the composition may really crystallise or unmix. The cells were relaxed in r²SCAN+rVV10 at one k-point, without spin, first by VASP and then more tightly by our DFT code, which moved this cell's atoms by up to 0.07 Å. The density, the neighbours, the spectrum and HSE06's levels are our DFT code's, of the cells as it left them. The moduli, the formation energy and any dielectric constant are VASP's, of the cells as VASP had left them. A cell counts as relaxed if no force is over 0.15 eV/Å. A learned potential proposes how the ions follow a strain or a field, and directions in which it slides are pinned. That can leave one cell's modulus a fifth too high. The moduli are Voigt's averages, an upper bound. Neighbours are counted within 0.4 Å of the sum of their covalent radii but not across four-membered rings, and their means are over the atoms. The mean bond length averages each kind of bond's median. The formation energy is from the elements' crystals and molecules, whose runs had their own cutoff and k-meshes, with no correction. The electrons' responses are plain r²SCAN's. The spectrum is our DFT code's, of independent electrons on a 2×2×2 mesh, with the empty bands raised by HSE06's shift. Tauc's line is fitted where α is 100,000 to 400,000 per cm. The index is at 1550 nm, from that spectrum alone. The index leaves out the defects' absorption, below the Tauc gap or under 0.25 eV in r²SCAN. From that cut up to the foot of the range of Tauc's fit, or to 0.2 eV above the cut if that is higher, ε₂ is capped by a curve of Tauc's form, (1 − cut/E)², which is scaled to meet the spectrum there, so that ε₂ falls to zero with no step. That shape is a choice. The cut, and the share of ε₂ that the cap keeps, are the whole glass's. A nearly gapless cell's index can be a fifth from the others'. The gap between a cell's HSE06 levels is left out where its gap at Γ in r²SCAN+rVV10 is under 0.25 eV, as such a cell may have a lower state with spin.", "check_against_measurements": {"summary": "Against measurements on chalcogenide films and glasses, this method's mean error, and its root-mean-square error in a change, were: density 3% low and 4% (32 cases, and 1 with no value); Young's modulus 14% low and 20% (32 cases); index 7% high and 11% (18 cases); dielectric constant κ 4% high and 24% (8 cases, and 2 with no value); Tauc gap 22% low and 29% (27 cases). Over amorphous materials of all sorts, they were 1% high and 2% for 50 bond lengths, and 1% high and 13% for 53 coordination numbers. Between like materials the Tauc gap did no better than predicting no change. There were too few cases to judge dielectric constant κ. No formation energy or thermal conductivity was compared. The check didn't have the cap on the spectrum, or our DFT code's relaxation, spectra and levels, so the errors with those are untested.", "properties": {"density": {"bar": "met", "least_change_taken_as_resolved": "10%"}, "Young's modulus": {"bar": "missed, with an error in a change of 20%, against a bar of 13% and 44% for predicting no change", "least_change_taken_as_resolved": "22%"}, "refractive index": {"bar": "missed, with an error in a change of 11%, against a bar of 3.5% and 22% for predicting no change", "least_change_taken_as_resolved": "13%"}, "mean bond length": {"bar": "missed, with an error in a change of 2.7% among films, against a bar of 2% and 22% for predicting no change", "least_change_taken_as_resolved": "4%"}, "mean coordination number": {"bar": "missed, with an error in a change of 13% (15% among films), against a bar of 10% and 69% for predicting no change", "least_change_taken_as_resolved": "17%"}}, "failed": {"Tauc gap, between like materials": "an error in a change of 29%, against a bar of 9% and 24% for predicting no change"}}, "atoms_in_the_cell": {"Ge": 20, "Sb": 18, "Se": 34, "Si": 28}, "density_g_per_cm3": 4.301, "youngs_modulus_gpa": null, "mean_coordination": 3.16, "mean_bond_length_angstrom": 2.47, "formation_energy_ev_per_atom": -0.065, "refractive_index": 3.521, "tauc_gap_ev": 0.723, "bulk_modulus_gpa": null, "shear_modulus_gpa": null, "hse06_gap_between_levels_at_gamma_ev": null, "failures": ["It gave no response to a field. As VASP had left it, its gap in r²SCAN is under 0.25 eV, which is too narrow for a finite field."], "structure_from_the_learned_potential": {"cubic_cell_side_angstrom": 13.981, "positions_angstrom": {"Ge": [[8.564, 10.218, 4.921], [4.346, 3.769, 13.954], [2.404, 7.342, 7.818], [0.287, 4.515, 5.593], [5.654, 3.738, 2.075], [12.515, 1.306, 9.256], [3.784, 6.227, 2.576], [2.173, 7.162, 13.705], [9.455, 9.329, 13.443], [2.696, 12.786, 6.231], [10.645, 3.85, 6.84], [5.846, 7.347, 1.777], [0.388, 6.028, 3.678], [13.48, 8.567, 10.735], [8.518, 8.898, 6.956], [12.07, 3.778, 8.816], [2.458, 5.026, 0.854], [5.138, 1.543, 5.564], [7.49, 8.246, 12.459], [6.447, 8.932, 8.405]], "Sb": [[6.801, 12.156, 4.219], [5.072, 6.654, 8.355], [9.827, 6.374, 6.166], [12.263, 7.424, 7.077], [12.245, 2.857, 4.972], [5.318, 8.995, 13.683], [0.277, 5.324, 8.112], [8.264, 5.546, 9.504], [1.726, 1.93, 2.655], [10.384, 6.405, 3.254], [7.859, 5.612, 12.396], [8.114, 8.345, 3.08], [6.045, 6.941, 5.671], [10.936, 5.353, 10.628], [3.968, 7.316, 11.729], [2.279, 2.697, 5.38], [4.56, 4.606, 4.402], [7.025, 11.881, 1.245]], "Se": [[9.943, 10.607, 7.938], [5.001, 10.315, 3.545], [12.652, 4.143, 0.891], [4.473, 1.427, 13.485], [6.5, 1.496, 2.3], [1.257, 11.625, 4.321], [0.21, 10.702, 7.925], [7.32, 5.39, 1.503], [9.072, 0.725, 4.979], [9.169, 0.355, 8.631], [9.823, 2.554, 1.712], [5.468, 0.509, 7.763], [13.508, 0.417, 2.727], [2.028, 3.317, 8.829], [0.939, 2.413, 12.445], [2.583, 0.188, 10.212], [7.832, 2.019, 11.816], [13.909, 7.067, 12.765], [11.785, 12.601, 5.734], [3.942, 13.763, 4.391], [7.961, 4.011, 4.688], [10.818, 7.435, 13.887], [2.213, 12.752, 13.422], [0.696, 0.536, 6.403], [5.259, 10.679, 7.25], [2.836, 10.393, 10.615], [13.479, 12.411, 10.868], [10.932, 11.235, 2.347], [4.995, 3.658, 10.343], [1.899, 8.848, 1.56], [7.033, 11.69, 11.071], [11.457, 1.462, 11.509], [13.425, 10.45, 0.143], [8.839, 13.419, 0.111]], "Si": [[4.688, 9.231, 5.551], [12.742, 10.535, 11.956], [12.838, 8.263, 0.655], [11.483, 7.721, 9.617], [1.384, 9.158, 9.228], [0.606, 4.243, 2.1], [2.178, 7.575, 3.507], [9.438, 0.664, 10.9], [0.765, 1.971, 10.124], [8.98, 10.247, 1.575], [0.599, 9.934, 5.779], [7.363, 1.716, 8.149], [11.305, 3.939, 2.763], [13.686, 13.339, 4.715], [8.653, 2.557, 6.371], [8.35, 2.182, 3.388], [5.3, 5.069, 12.148], [1.701, 12.25, 11.26], [8.994, 12.586, 11.957], [12.555, 9.057, 4.981], [9.878, 9.484, 9.912], [12.674, 7.614, 3.07], [2.456, 8.526, 5.654], [2.551, 0.849, 12.52], [7.213, 3.198, 9.958], [10.924, 10.742, 4.582], [7.582, 9.513, 10.453], [10.45, 10.734, 11.781]]}}, "structure_relaxed_by_dft": {"cubic_cell_side_angstrom": 14.006, "positions_angstrom": {"Ge": [[8.51, 10.249, 5.198], [4.362, 3.771, 13.9], [2.372, 7.427, 7.834], [0.307, 4.564, 5.512], [5.662, 3.574, 1.964], [12.48, 1.28, 9.216], [3.923, 6.065, 2.913], [2.277, 7.157, 13.858], [9.471, 9.317, 13.584], [2.687, 12.874, 6.005], [10.701, 3.85, 6.76], [5.878, 7.269, 1.991], [0.388, 6.116, 3.669], [13.481, 8.576, 10.789], [8.38, 8.827, 7.194], [12.139, 3.729, 8.741], [2.61, 5.054, 1.003], [5.858, 0.876, 5.137], [7.532, 8.194, 12.598], [6.325, 9.168, 8.612]], "Sb": [[6.951, 12.246, 4.266], [4.986, 6.891, 8.393], [9.791, 6.354, 6.155], [12.247, 7.389, 7.139], [12.288, 2.993, 4.826], [5.392, 8.888, 13.916], [0.293, 5.239, 8.078], [8.355, 5.529, 9.553], [1.486, 1.94, 2.467], [10.421, 6.444, 3.289], [7.915, 5.569, 12.415], [8.082, 8.407, 3.28], [5.898, 7.255, 5.728], [10.998, 5.243, 10.634], [4.046, 7.359, 11.869], [2.239, 2.691, 5.117], [4.714, 4.112, 4.421], [7.094, 12.004, 1.27]], "Se": [[10.009, 10.629, 8.115], [4.926, 10.643, 3.752], [12.733, 4.385, 0.722], [4.415, 1.423, 13.432], [6.739, 1.437, 1.961], [1.133, 11.638, 4.262], [0.22, 10.797, 7.957], [7.297, 5.333, 1.5], [9.398, 0.734, 4.687], [9.102, 0.168, 8.597], [9.952, 2.702, 1.478], [5.422, 0.779, 7.569], [13.329, 0.395, 2.74], [2.024, 3.207, 8.728], [0.921, 2.503, 12.373], [2.473, 0.168, 10.183], [7.691, 1.829, 11.682], [0.018, 7.105, 12.837], [11.759, 12.568, 5.843], [3.807, 0.048, 4.158], [8.058, 3.943, 4.547], [10.862, 7.408, 13.926], [2.105, 12.854, 13.431], [0.626, 0.427, 6.419], [5.074, 10.949, 7.564], [2.708, 10.392, 10.772], [13.357, 12.433, 10.949], [10.849, 11.278, 2.472], [5.061, 3.715, 10.254], [2.104, 8.839, 1.678], [7.042, 11.696, 11.41], [11.385, 1.511, 11.447], [13.438, 10.467, 0.224], [9.072, 13.415, 0.177]], "Si": [[4.653, 9.54, 5.769], [12.751, 10.519, 12.049], [12.855, 8.281, 0.669], [11.447, 7.679, 9.7], [1.345, 9.203, 9.242], [0.6, 4.358, 2.035], [2.283, 7.54, 3.634], [9.422, 0.569, 10.851], [0.698, 1.945, 10.055], [8.936, 10.243, 1.672], [0.544, 9.968, 5.815], [7.459, 1.691, 8.003], [11.396, 4.074, 2.583], [13.605, 13.341, 4.738], [8.808, 2.458, 6.189], [8.522, 2.195, 3.155], [5.357, 5.071, 12.115], [1.572, 12.28, 11.29], [9.095, 12.569, 12.047], [12.51, 9.073, 5.06], [9.854, 9.455, 10.014], [12.689, 7.686, 3.114], [2.471, 8.649, 5.71], [2.483, 0.892, 12.469], [7.277, 3.161, 9.859], [10.844, 10.746, 4.705], [7.54, 9.543, 10.646], [10.461, 10.677, 11.893]]}}, "structure_as_vasp_had_left_it": {"cubic_cell_side_angstrom": 14.011, "positions_angstrom": {"Ge": [[8.523, 10.255, 5.2], [4.366, 3.765, 13.905], [2.374, 7.422, 7.834], [0.303, 4.568, 5.512], [5.665, 3.571, 1.97], [12.493, 1.281, 9.202], [3.916, 6.056, 2.902], [2.279, 7.16, 13.849], [9.478, 9.325, 13.598], [2.706, 12.865, 6.004], [10.695, 3.865, 6.773], [5.875, 7.272, 1.993], [0.381, 6.123, 3.666], [13.481, 8.583, 10.79], [8.439, 8.865, 7.22], [12.143, 3.742, 8.755], [2.6, 5.049, 0.988], [5.852, 0.893, 5.137], [7.537, 8.196, 12.611], [6.342, 9.149, 8.601]], "Sb": [[6.945, 12.254, 4.284], [5.0, 6.864, 8.388], [9.775, 6.376, 6.163], [12.244, 7.404, 7.148], [12.284, 2.988, 4.838], [5.387, 8.897, 13.92], [0.288, 5.267, 8.076], [8.356, 5.534, 9.558], [1.497, 1.944, 2.477], [10.426, 6.453, 3.291], [7.921, 5.563, 12.43], [8.092, 8.41, 3.286], [5.885, 7.23, 5.711], [10.998, 5.243, 10.664], [4.053, 7.363, 11.856], [2.24, 2.691, 5.138], [4.721, 4.12, 4.436], [7.078, 12.007, 1.275]], "Se": [[10.033, 10.648, 8.144], [4.924, 10.641, 3.755], [12.727, 4.371, 0.72], [4.425, 1.415, 13.432], [6.743, 1.429, 1.966], [1.136, 11.64, 4.257], [0.235, 10.81, 7.95], [7.301, 5.336, 1.5], [9.394, 0.731, 4.701], [9.09, 0.162, 8.59], [9.952, 2.694, 1.485], [5.409, 0.795, 7.573], [13.338, 0.399, 2.752], [2.026, 3.236, 8.754], [0.917, 2.481, 12.387], [2.479, 0.17, 10.181], [7.698, 1.826, 11.683], [0.017, 7.109, 12.83], [11.769, 12.58, 5.848], [3.807, 0.046, 4.15], [8.061, 3.944, 4.55], [10.872, 7.412, 13.93], [2.132, 12.839, 13.423], [0.642, 0.421, 6.431], [5.082, 10.938, 7.563], [2.71, 10.388, 10.76], [13.368, 12.443, 10.955], [10.833, 11.335, 2.478], [5.062, 3.708, 10.262], [2.096, 8.84, 1.673], [7.039, 11.693, 11.392], [11.386, 1.504, 11.434], [13.437, 10.476, 0.226], [9.055, 13.421, 0.162]], "Si": [[4.653, 9.533, 5.769], [12.756, 10.53, 12.055], [12.868, 8.284, 0.666], [11.443, 7.68, 9.714], [1.336, 9.204, 9.238], [0.591, 4.36, 2.031], [2.283, 7.542, 3.628], [9.421, 0.56, 10.843], [0.704, 1.95, 10.061], [8.94, 10.26, 1.68], [0.548, 9.97, 5.811], [7.452, 1.695, 8.005], [11.394, 4.071, 2.586], [13.621, 13.347, 4.748], [8.806, 2.461, 6.198], [8.522, 2.189, 3.163], [5.359, 5.068, 12.119], [1.58, 12.279, 11.283], [9.089, 12.569, 12.041], [12.516, 9.084, 5.053], [9.859, 9.456, 10.036], [12.691, 7.702, 3.113], [2.469, 8.643, 5.705], [2.493, 0.881, 12.472], [7.279, 3.159, 9.864], [10.857, 10.764, 4.701], [7.544, 9.535, 10.648], [10.466, 10.685, 11.905]]}}, "notes_on_the_results": {"why_null": "Values of hse06_gap_between_levels_at_gamma_ev that aren't known to be sound are left out. Values of youngs_modulus_gpa, bulk_modulus_gpa and shear_modulus_gpa that aren't known to be sound are left out."}, "run_times": ["melt and quench on a learned NEP in LAMMPS, and an anneal on PET-MAD-S 1.6, 6 runs (100 atoms): 1,202 to 1,480 s each on 4 vCPUs (AMD EPYC).", "r²SCAN+rVV10 relaxation in our DFT code, 6 runs (100 atoms): 78 to 180 s each on 8 vCPUs (AMD EPYC, Intel Xeon).", "r²SCAN optical spectrum and HSE06 levels in our DFT code, 6 runs (100 atoms): 82 to 127 s each on 16 vCPUs (AMD EPYC)."]}